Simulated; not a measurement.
{"formula": "CaPdP2O7", "space_group": "Imma", "property": "point defect", "of": {"defect": "interstitial Pd"}, "method": {"name": "HSE06 supercell at one k-point, with the atoms held where r²SCAN left them after a search in PBEsol, and corrected for its size", "program": "VASP 6.6.1, with our DFT code for the band gap and the permittivities, and pydefect 0.10.1 for the correction"}, "notes": ["Charges from +4 to 0 were calculated, in a supercell of 110 atoms whose images lie 11.5 Å apart. There, at one mean-value k-point, away from Γ, VASP relaxed 16 defect structures with PBEsol, and then, with r²SCAN, the best at each charge that the defect held. A relaxation stops, often at its first step in the second functional, once it is predicted to gain under 4 meV more in the first or 8 meV in the second, and that gain is counted. One that runs out of steps may have up to 50 meV left. The size correction (after Kumagai and Oba) uses a static permittivity of 6.6 to 15.7 by axis.", "Each charge's spin was chosen at a k-point that splits degenerate levels, and in PBEsol unless another came close there, so a higher one may be the true one. Only its likeliest places were calculated, so a lower one may have been missed. Only the nearest neighbours are listed, so longer bonds may be left out."], "caution": "Some of these results are doubtful; see the notes after them.", "structure": {"cell": {"a": 5.873, "b": 12.963, "c": 7.26}, "sites": [["Ca", "4a", 0, 0, 0], ["Pd", "4c", 0.25, 0.25, 0.25], ["P", "8h", 0, 0.1398, 0.5616], ["O", "4e", 0, 0.25, 0.6632], ["O", "8h", 0, 0.0574, 0.7031], ["O", "16j", 0.2192, 0.1374, 0.4434]], "relaxed_in": "r²SCAN", "starting_structure": "a calculated one from the Materials Cloud three-dimensional crystals database, as copied in the data set Massive Atomic Diversity"}, "values": {"host_band_gap_eV": 2.37, "stable_charges": [1, 0], "further_charges_may_be_stable": true, "transition_levels": [{"charges": "+1/0", "above_valence_band_eV": 1.01, "below_conduction_band_eV": 1.37}]}, "ground_state": {"method": "r²SCAN", "program": "our DFT code", "energy_above_hull_meV_per_atom": 0, "magnetic_order": "none"}, "notes_on_the_results": {"notes": ["VASP then ran HSE06 on three of the defect's structures and on the perfect cell, with the atoms held. Those are the states that were stable in r²SCAN or might become so, with any other spin that lay lowest in PBEsol but that neither of the two could hold, and the hybrid hasn't tested any other charge. The valence-band top is the perfect cell's highest level, moved by r²SCAN's step from its k-point to the true top, and the gap of 2.4 eV is HSE06's by our DFT code.", "As the Fermi level rises through the gap, the defect's charge goes from +1 to 0. (+1/0) lies 1.01 eV above the valence-band top and 1.37 eV below the conduction-band bottom. No negative state was found to be stable in the gap.", "Counting from the valence-band top, the study from r²SCAN's energies, in the same gap, has (+1/0) at 1.01 eV.", "At a charge of +1, with one unpaired electron and 85% of the atoms' spin on one Pd, it has 5 O at 2.25 to 2.53 Å and 2 Pd at 2.72 Å. At a charge of 0, with two unpaired electrons and 85% of the atoms' spin on two Pd, it has 5 O at 2.24 to 2.60 Å and 1 Pd at 2.66 Å.", "Where Pd has a partly filled d or f shell, its levels are less sure, since its structures and spins come from semilocal functionals, and a hybrid too can misplace such a shell. No run was made at a negative charge, since the search stops where PBEsol shows no level of the defect's own for more electrons, so such a state isn't ruled out.", "The remaining notes are on the crystal's structure and ground state.", "In our tests on compounds of Rh, Ir, Pd, Pt or Au with oxygen or a halogen, so narrow a gap in r²SCAN was typically 45 to 65% narrower than HSE06's, which may itself be too wide."], "on_the_method": {"known_error": "This sort of defect wasn't checked systematically, but donors' levels deeper than 0.1 eV were 0.3 eV from measured ones on average, and anion vacancies' 0.5 eV."}}, "run_times": {"this_property": ["Our DFT code, r²SCAN single point (22 atoms, 32 k-points): 9 s on 4 vCPUs (AMD EPYC).", "Our DFT code, HSE06 single point with band energies (22 atoms, 75 k-points, bands at 2 k-points): 2.6 min on 16 vCPUs (AMD EPYC).", "Our DFT code, r²SCAN single point with band energies (22 atoms, 75 k-points, bands at 4 k-points): 14 s on 4 vCPUs (AMD EPYC).", "Our DFT code, r²SCAN DFPT Γ-point phonons, permittivity and Born charges with their ground state (22 atoms, 135 k-points, further k-points of its own for the field's response): 3.1 min on 16 vCPUs (AMD EPYC).", "pydefect, finite-size charge corrections, 17 runs: 2 to 4 s each on 4 vCPUs, summing to 42 s.", "Its runs, timed or not, include those on the perfect crystal, and the semilocal search for the defect's structures."]}}